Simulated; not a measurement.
{"formula": "Hf4AlSi4", "space_group": "C2/m", "property": "optical response and colour of a metal", "method": {"name": "r²SCAN", "program": "dft", "known_error": "In our tests on 21 metals, its reflectance near 633 nm missed the measured one by 4 percentage points in the median, but by 19 to 28 in copper, TiN and AuAl₂, and in an earlier test by 38 in VN."}, "notes": ["The spectrum is that of independent particles, without local fields or spin–orbit coupling. The free electrons' damping isn't calculated, but taken as 0.1 eV. The transitions between bands are smeared by 0.1 eV, and their lifetimes, which would smooth peaks and dips, are left out.", "A reflectance is a flat surface's at normal incidence, and the colour is that of its mirror reflection in daylight. They and ε are means over polarisations. The film is free-standing and has that mean ε, and the sunlight is AM1.5G. The sphere is far smaller than the wavelength, and a value for a range is a mean over photon energy.", "The lowest plasmon is taken as the first energy at which ε₁ rises through zero with an ε₂ under 2, or under 5 if that zero is sharp. The strongest peak of energy loss can lie far higher. Over 8 eV ε₁ often grazes zero, so the plasmon can be many eV wide, and another zero could have counted. Its energy hasn't been tested against measurement."], "values": {"unscreened_plasma_energy_of_free_electrons_eV": 3.42, "least_unscreened_plasma_energy_over_polarisations_eV": 3.08, "polarisation_of_plasmon_and_onset": "in the direction in which the crystal conducts best", "lowest_plasmon_eV": 18.43, "interband_onset_eV": null, "reflectance_percent": {"450 nm": 47, "550 nm": 49, "633 nm": 52, "650 nm": 53}, "permittivity_at_633_nm": {"ε1": 2.5, "ε2": 20}, "interband_ε2": {"0.5 eV": 55, "0.75 eV": 43, "1 eV": 34, "1.25 eV": 32, "1.5 eV": 27, "2 eV": 20, "3 eV": 17, "5 eV": 14}, "colour_CIELAB": {"L*": 76, "a*": 1, "b*": 2, "C*": 2}, "sunlight_absorbed_by_an_opaque_piece_percent": 45, "daylight_through_a_10_nm_film_percent": 24, "width_of_hyperbolic_range_eV": 0.0, "absorption_of_a_small_sphere_in_water_um2_per_um3": {"400 to 700 nm": 12, "700 to 1350 nm": 4.7}, "mean_interband_ε2_from_800_to_2500_nm": 38}, "structure": {"cell": {"a": 9.677, "b": 3.775, "c": 8.878, "beta": 111.68}, "sites": [["Hf", "4i", 0.1067, 0, 0.387], ["Hf", "4i", 0.2524, 0, 0.8422], ["Al", "2a", 0, 0, 0], ["Si", "4i", 0.3819, 0, 0.3891], ["Si", "4i", 0.4566, 0, 0.1606]], "relaxed_in": "r²SCAN", "starting_structure": "a guess, made by putting other elements into another crystal's structure, and relaxing or resizing it with learned potentials"}, "ground_state": {"method": "r²SCAN", "program": "dft", "energy_above_hull_meV_per_atom": 5, "magnetic_order": "none"}, "notes_on_the_results": {"notes": ["The free electrons' plasma energy is 3.42 eV (3.8 at 11° from c, 3.3 at 33° from a and 3.1 along b). The plasmon is given for light polarised in the direction in which the crystal conducts best. That polarisation's ε₁ first rises through zero at 0.51 eV, but with an ε₂ of 69 that is too damped to count as a plasmon. The lowest zero that is sharp, or has little loss, is the plasmon at 18.43 eV.", "For light polarised in the direction in which the crystal conducts best, the ε₂ of the transitions between bands is already over 1 at 0.3 eV, the lowest energy that is looked at, so no onset is given. A clear window, in which it stays under 1 just above the plasmon, is looked for only where the plasmon lies under 5 eV.", "At 633 nm, depending on the polarisation, the reflectance runs from 51 to 54%, a contrast of 4 points by the unrounded values.", "The absorption of a small sphere of it in water has no strong, clear peak between 0.5 and 5 eV, but rises to 38 μm² per μm³ by 5 eV. The sphere's plasmon needs ε₁ near −3.5 and a small ε₂.", "From 3.96 eV to 5.05 eV, ε₁ is negative for one polarisation and positive for another, and that is the widest of several such stretches. But to count as hyperbolic it has to be larger in size than ε₂ in both, and no such range is 0.05 eV wide. Within that stretch it comes nearest at 4.49 eV, where ε is −1.9 + 14i at 18° from c and 2.2 + 16i at 40° from a."]}, "run_times": {"this_property": ["r²SCAN single point with independent-particle optics (9 atoms, 480 k-points, 240-point k-mesh for the optics, 129 bands, k·p interpolation between the k-points): 45 s on 16 vCPUs (AMD EPYC)."]}}